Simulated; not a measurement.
{"formula": "YRuRh2C", "space_group": "P4/mmm", "property": "relaxed structure and formation energy", "method": {"name": "r²SCAN", "program": "dft", "known_error": "On alloys and other crystals with few anions or none in our tests, it missed measured formation enthalpies by 0.05 eV per atom and volumes by 1.5% on average. Its competing phases and elements may have used any of our builds. Put on one zero, their energies agreed within 0.13 meV per atom in nine of ten, but about one magnetic run in fifty ended in another state."}, "notes": ["A learned potential took the relaxation's first steps, and DFT finished it. No distortion of lower symmetry was looked for, except any that an order of spins or orbitals brings, so the crystal may be unstable against one.", "The hull is built from a list of measured and predicted phases of these elements, in the same method. Most of those were relaxed by a learned potential and then loosely by DFT, which in a few left the potential's cell as it was.", "In our tests the cohesive energies of 22 transition metals missed by 0.4 eV per atom on average, and a compound carries its elements' errors in proportion.", "The states at the Fermi level are averaged over about 0.1 eV.", "Our list of phases has no other structure of this formula, so none was compared."], "structure": {"cell": {"a": 4.161, "c": 4.113}, "sites": [["Y", "1a", 0, 0, 0], ["Ru", "1c", 0.5, 0.5, 0], ["Rh", "2e", 0, 0.5, 0.5], ["C", "1d", 0.5, 0.5, 0.5]], "relaxed_in": "r²SCAN", "before_relaxation": {"source": "a calculated one from the Alexandria database", "space_group": "P4/mmm", "cell": {"a": 4.198, "c": 4.147}, "sites": [["Y", "1a", 0, 0, 0], ["Ru", "1c", 0.5, 0.5, 0], ["Rh", "2e", 0, 0.5, 0.5], ["C", "1d", 0.5, 0.5, 0.5]]}}, "values": {"formation_energy_eV_per_atom": -0.427, "energy_above_hull_meV_per_atom": 38, "cohesive_energy_eV_per_atom": 6.21, "band_gap_eV": 0.0, "states_at_fermi_level_per_eV_per_atom": 0.68, "unenhanced_sommerfeld_coefficient_mJ_per_K2_per_mol_of_atoms": 1.6, "density_g_per_cm3": 9.51, "volume_Å3_per_atom": 14.24, "magnetic_order": "none", "dimensions_of_bonding": 3, "is_polar": false, "nearest_neighbours_Å": {"Ru–C": 2.06, "Rh–C": 2.08, "Y–Rh": 2.93}, "neighbours": {"Y": "8 Rh at 2.93 Å and 4 Ru at 2.94 Å [cuboctahedron]", "Ru": "2 C at 2.06 Å (180° apart), 8 Rh at 2.93 Å and 4 Y at 2.94 Å", "Rh": "2 C at 2.08 Å (180° apart), 4 Y at 2.93 Å, 4 Ru at 2.93 Å and 4 Rh at 2.94 Å", "C": "2 Ru at 2.06 Å and 4 Rh at 2.08 Å [CRu₂Rh₄ octahedron]"}, "lowest_mixture_of_other_formulas": [{"formula": "YRh2", "space_group": "Fd-3m", "share_of_atoms": 0.6, "formation_energy_eV_per_atom": -0.774, "structure_is_from": "the Materials Project"}, {"formula": "C", "share_of_atoms": 0.2}, {"formula": "Ru", "share_of_atoms": 0.2}], "energy_above_that_mixture_meV_per_atom": 38}, "notes_on_the_results": {"notes": ["The formation energy is relative to hcp Y (ferromagnetic in r²SCAN, unlike the real metal; the moments lower that metal by about 40 meV per Y atom), hcp Ru, fcc Rh and graphite.", "No lower state came from starting with parallel or opposed spins."]}, "run_times": {"relaxation_and_ground_state": ["The learned potential PET-MAD, first guess at the structure, which DFT may not use (5 atoms): 17 s on 4 vCPUs (AMD EPYC).", "r²SCAN single point, 11 runs: from 7 s (5 atoms, 432 k-points, light settings) to 21 s (10 atoms, 6×6×6 k-mesh, spin-polarised, light settings) on 4 vCPUs, summing to 2.0 min.", "r²SCAN relaxation (5 atoms, 588 k-points, 5 steps): 9 s on 4 vCPUs (AMD EPYC).", "r²SCAN single point with band energies (5 atoms, 588 k-points, bands at 270 k-points): 10 s on 4 vCPUs (AMD EPYC).", "Together these used 11 vCPU-minutes."]}}